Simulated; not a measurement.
{"formula": "InB4O7", "space_group": "Pmn2_1", "property": "phonon spectrum", "method": {"name": "harmonic phonons by finite displacements in r²SCAN", "program": "The DFT code for the forces and phonopy 4.13 for the interpolation, with our own scripts for the force constants and sums", "known_error": "In our tests of r²SCAN on magnetic insulators, mostly with a U, the highest optical frequency at Γ, without any longitudinal shift, was typically 1% from the measured one and at worst 35% (17 crystals), and the entropy, which lacks the spins' part, up to 22% too low (4)."}, "notes": ["The force constants are from frozen waves at 8 distinct wavevectors, on a superlattice that is at least 8 Å across.", "The LO–TO splitting is from Born charges and ε∞ found by perturbation theory with PBEsol, on the crystal as relaxed in PBEsol, so the longitudinal modes and the highest frequency are less sure than the rest.", "On a superlattice under 10 Å across the displacements may be off by 5% or more, since it has few of the long waves on which they rest.", "The sums over the modes are given whether or not the crystal survives to each temperature, and leave out anharmonicity, thermal expansion and the spins' part.", "An instability between the calculated wavevectors could be missed, as could a weak one to a uniform strain.", "The Debye temperature is that of a Debye spectrum with the same mean frequency, and can lie far from the usual one, which rests on the sound waves.", "The dispersion's lines are in the reciprocal axes of the conventional cell, and run from Γ up to the wave that doubles the primitive cell. A point with * is interpolated, which is least sure for the lowest branches, and can make a real mode imaginary. At ζ = 0 the longitudinal modes have their shift for that direction. On a superlattice under 10 Å across, a low mode with * can be off by half or more, as one was in our test of HfVGe.", "Wavevectors q are in the reciprocal axes of the conventional cell.", "The remaining notes are on the crystal's structure and ground state.", "r²SCAN can choose the wrong magnetic order, or give one to a crystal that really has none."], "caution": "The crystal's structure or ground state is in some doubt; see the notes after the results.", "structure": {"cell": {"a": 10.82, "b": 4.431, "c": 4.216}, "sites": [["In", "2a", 0, 0.1582, 0], ["B", "4b", 0.122, 0.6712, 0.4372], ["B", "4b", 0.2487, 0.825, 0.9085], ["O", "2a", 0, 0.767, 0.3272], ["O", "4b", 0.1364, 0.7303, 0.7692], ["O", "4b", 0.1426, 0.357, 0.3552], ["O", "4b", 0.2199, 0.8688, 0.2636]], "relaxed_in": "r²SCAN", "starting_structure": "a calculated one from the Alexandria database"}, "values": {"has_imaginary_modes": false, "highest_frequency_cm-1": 1319, "optical_frequencies_at_gamma_cm-1": [63, 76, 117, 129, 133, 138, 153, 176, 245, 250, 254, 267, 287, 301, 306, 326, 357, 402, 429, 434, 456, 484, 492, 496, 503, 526, 553, 563, 605, 608, 619, 622, 623, 639, 642, 657, 718, 726, 732, 739, 742, 787, 800, 800, 806, 813, 817, 873, 879, 883, 911, 933, 942, 954, 968, 994, 1011, 1018, 1022, 1032, 1034, 1073, 1081, 1087, 1091, 1133, 1148, 1184, 1313], "frequencies_at_zone_boundary_cm-1": {"q = (1/2, 0, 0)": [55, 55, 73, 73, 103, 103, 117, 117, 159, 159, 203, 203, 243, 243, 276, 276, 312, 312, 348, 348, 413, 413, 437, 437, 493, 493, 526, 526, 537, 537, 559, 559, 609, 609, 627, 627, 643, 643, 706, 706, 727, 727, 739, 739, 798, 798, 806, 806, 815, 815, 875, 875, 917, 917, 928, 928, 969, 969, 1018, 1018, 1024, 1024, 1047, 1047, 1078, 1078, 1090, 1090, 1140, 1140, 1308, 1308], "q = (1/2, 0, 1/2)": [65, 65, 96, 96, 124, 124, 186, 186, 230, 230, 237, 237, 258, 258, 284, 284, 310, 310, 394, 394, 426, 426, 440, 440, 473, 473, 503, 503, 529, 529, 539, 539, 611, 611, 617, 617, 661, 661, 680, 680, 702, 702, 707, 707, 747, 747, 763, 763, 819, 819, 842, 842, 916, 916, 972, 972, 984, 984, 1012, 1012, 1031, 1031, 1047, 1047, 1132, 1132, 1166, 1166, 1185, 1185, 1213, 1213], "q = (0, 0, 1/2)": [65, 65, 97, 97, 123, 123, 186, 186, 227, 227, 237, 237, 271, 271, 278, 278, 298, 298, 401, 401, 424, 424, 444, 444, 481, 481, 494, 494, 532, 532, 532, 532, 604, 604, 624, 624, 672, 672, 674, 674, 699, 699, 706, 706, 749, 749, 759, 759, 822, 822, 840, 840, 924, 924, 957, 957, 994, 994, 1018, 1018, 1021, 1021, 1051, 1051, 1127, 1127, 1167, 1167, 1186, 1186, 1213, 1213], "q = (1/2, 1/2, 1/2)": [79, 79, 94, 94, 118, 118, 186, 186, 215, 215, 299, 299, 320, 320, 342, 342, 351, 351, 393, 393, 415, 415, 454, 454, 481, 481, 511, 511, 552, 552, 561, 561, 567, 567, 590, 590, 599, 599, 643, 643, 670, 670, 724, 724, 744, 744, 805, 805, 811, 811, 862, 862, 873, 873, 900, 900, 977, 977, 1048, 1048, 1081, 1081, 1101, 1101, 1127, 1127, 1150, 1150, 1200, 1200, 1209, 1209], "q = (0, 1/2, 1/2)": [79, 79, 94, 94, 117, 117, 187, 187, 212, 212, 304, 304, 320, 320, 327, 327, 373, 373, 385, 385, 420, 420, 455, 455, 474, 474, 511, 511, 542, 542, 563, 563, 576, 576, 581, 581, 615, 615, 628, 628, 686, 686, 710, 710, 755, 755, 790, 790, 824, 824, 853, 853, 877, 877, 900, 900, 977, 977, 1049, 1049, 1084, 1084, 1095, 1095, 1131, 1131, 1148, 1148, 1200, 1200, 1209, 1209], "q = (0, 1/2, 0)": [81, 85, 91, 106, 109, 123, 177, 182, 208, 222, 223, 240, 249, 275, 287, 300, 348, 358, 382, 396, 400, 412, 418, 430, 436, 451, 465, 522, 531, 542, 561, 569, 596, 598, 626, 633, 650, 672, 674, 677, 709, 718, 729, 739, 754, 762, 791, 792, 800, 815, 879, 883, 889, 902, 934, 966, 970, 993, 998, 1012, 1037, 1042, 1054, 1064, 1083, 1092, 1150, 1151, 1174, 1182, 1188, 1212], "q = (1/2, 1/2, 0)": [82, 82, 98, 98, 114, 114, 182, 182, 200, 200, 239, 239, 269, 269, 292, 292, 370, 370, 381, 381, 400, 400, 425, 425, 429, 429, 503, 503, 532, 532, 580, 580, 586, 586, 629, 629, 662, 662, 676, 676, 720, 720, 727, 727, 769, 769, 775, 775, 811, 811, 882, 882, 897, 897, 950, 950, 978, 978, 999, 999, 1045, 1045, 1071, 1071, 1076, 1076, 1155, 1155, 1174, 1174, 1202, 1202]}, "dispersion_cm-1": {"(ζ, 0, 0)": {"ζ = 0": [0, 0, 0, 63, 76, 117, 129, 138, 153, 169, 176, 245, 250, 254, 267, 287, 301, 306, 326, 357, 402, 429, 435, 456, 484, 492, 496, 503, 526, 553, 563, 605, 609, 619, 623, 628, 639, 642, 663, 718, 726, 732, 739, 742, 794, 800, 805, 806, 813, 817, 873, 879, 900, 915, 933, 942, 954, 979, 1011, 1018, 1022, 1032, 1033, 1034, 1073, 1081, 1088, 1091, 1133, 1148, 1241, 1313], "ζ = 1/4*": [36, 39, 62, 65, 76, 114, 125, 131, 153, 170, 178, 238, 244, 245, 270, 278, 303, 309, 341, 354, 406, 425, 432, 448, 492, 493, 501, 512, 537, 548, 557, 587, 608, 609, 620, 634, 640, 645, 683, 719, 720, 731, 739, 741, 795, 799, 805, 806, 814, 816, 873, 878, 906, 919, 926, 937, 960, 976, 1013, 1019, 1023, 1029, 1041, 1041, 1075, 1080, 1089, 1090, 1136, 1143, 1267, 1319], "ζ = 1/2": [55, 55, 73, 73, 103, 103, 117, 117, 159, 159, 203, 203, 243, 243, 276, 276, 312, 312, 348, 348, 413, 413, 437, 437, 493, 493, 526, 526, 537, 537, 559, 559, 609, 609, 627, 627, 643, 643, 706, 706, 727, 727, 739, 739, 798, 798, 806, 806, 815, 815, 875, 875, 917, 917, 928, 928, 969, 969, 1018, 1018, 1024, 1024, 1047, 1047, 1078, 1078, 1090, 1090, 1140, 1140, 1308, 1308]}, "(0, ζ, 0)": {"ζ = 0": [0, 0, 0, 63, 86, 129, 133, 136, 138, 153, 176, 245, 250, 254, 267, 287, 302, 306, 326, 357, 402, 429, 434, 456, 484, 492, 497, 503, 526, 555, 563, 605, 608, 621, 622, 623, 639, 642, 657, 718, 732, 734, 739, 742, 787, 800, 806, 808, 817, 826, 873, 883, 887, 911, 933, 947, 962, 968, 994, 1011, 1018, 1022, 1032, 1044, 1073, 1081, 1087, 1102, 1133, 1148, 1184, 1313], "ζ = 1/4*": [70, 77, 77, 91, 110, 120, 146, 149, 195, 211, 211, 240, 242, 263, 265, 275, 280, 331, 364, 397, 398, 424, 426, 453, 464, 469, 491, 497, 529, 550, 560, 576, 586, 602, 634, 636, 643, 663, 683, 695, 724, 727, 749, 756, 765, 773, 786, 797, 805, 814, 868, 875, 888, 902, 940, 960, 973, 982, 990, 1016, 1020, 1036, 1052, 1054, 1073, 1093, 1107, 1128, 1162, 1175, 1177, 1250], "ζ = 1/2": [81, 85, 91, 106, 109, 123, 177, 182, 208, 222, 223, 240, 249, 275, 287, 300, 348, 358, 382, 396, 400, 412, 418, 430, 436, 451, 465, 522, 531, 542, 561, 569, 596, 598, 626, 633, 650, 672, 674, 677, 709, 718, 729, 739, 754, 762, 791, 792, 800, 815, 879, 883, 889, 902, 934, 966, 970, 993, 998, 1012, 1037, 1042, 1054, 1064, 1083, 1092, 1150, 1151, 1174, 1182, 1188, 1212]}, "(0, 0, ζ)": {"ζ = 0": [0, 0, 0, 70, 76, 117, 129, 133, 153, 155, 176, 246, 250, 254, 267, 287, 301, 306, 326, 357, 402, 429, 434, 456, 484, 492, 496, 503, 526, 553, 563, 605, 608, 619, 622, 623, 639, 646, 657, 718, 726, 732, 742, 777, 787, 800, 800, 806, 813, 825, 873, 879, 883, 911, 933, 942, 954, 968, 994, 1012, 1018, 1032, 1034, 1041, 1073, 1085, 1087, 1091, 1133, 1162, 1184, 1313], "ζ = 1/4*": [58, 66, 78, 104, 107, 118, 149, 154, 195, 217, 228, 234, 243, 263, 267, 272, 289, 335, 364, 373, 379, 426, 440, 452, 471, 482, 483, 493, 539, 560, 561, 578, 609, 612, 626, 632, 633, 654, 674, 705, 709, 710, 739, 748, 756, 758, 796, 799, 802, 832, 838, 839, 894, 927, 935, 951, 972, 1007, 1013, 1015, 1022, 1024, 1032, 1050, 1090, 1117, 1120, 1157, 1158, 1175, 1186, 1253], "ζ = 1/2": [65, 65, 97, 97, 123, 123, 186, 186, 227, 227, 237, 237, 271, 271, 278, 278, 298, 298, 401, 401, 424, 424, 444, 444, 481, 481, 494, 494, 532, 532, 532, 532, 604, 604, 624, 624, 672, 672, 674, 674, 699, 699, 706, 706, 749, 749, 759, 759, 822, 822, 840, 840, 924, 924, 957, 957, 994, 994, 1018, 1018, 1021, 1021, 1051, 1051, 1127, 1127, 1167, 1167, 1186, 1186, 1213, 1213]}}, "density_of_states": {"bin_width_cm-1": 100, "percent_of_modes": [5, 7, 9, 8, 9, 9, 10, 10, 8, 6, 9, 8, 2, 0]}, "mean_frequency_cm-1": 636, "mean_frequency_by_element_cm-1": {"In": 105, "B": 834, "O": 598}, "debye_temperature_of_the_mean_frequency_K": 1219, "widest_gap_cm-1": 0, "zero_point_energy_meV_per_atom": 118.2, "vibrational_free_energy_meV_per_atom": {"50 K": 118, "100 K": 117, "200 K": 113, "298 K": 104, "600 K": 52, "1000 K": -65}, "vibrational_entropy_J_per_K_mol_atoms": {"50 K": 0.7, "100 K": 2.4, "200 K": 6.4, "298 K": 10.7, "600 K": 22.3, "1000 K": 33.4}, "isochoric_heat_capacity_J_per_K_mol_atoms": {"50 K": 1.4, "100 K": 3.7, "200 K": 8.5, "298 K": 12.8, "600 K": 20.0, "1000 K": 22.9}, "isochoric_specific_heat_at_298_K_J_per_g_K": 0.571, "mean_on_site_force_constant_N_per_m": {"In": 105, "B": 494, "O": 414}, "rms_displacement_along_one_axis_at_298_K_Å": {"In": 0.088, "B": 0.06, "O": 0.065}, "rms_displacement_along_one_axis_at_0_K_Å": {"In": 0.04, "B": 0.048, "O": 0.049}, "rms_displacement_by_axis_at_298_K_Å": {"In": {"a": 0.081, "b": 0.1, "c": 0.084}, "B": {"a": 0.059, "b": 0.061, "c": 0.059}, "O": {"a": 0.063, "b": 0.068, "c": 0.064}}}, "ground_state": {"method": "r²SCAN", "program": "dft", "energy_above_hull_meV_per_atom": 76, "magnetic_order": "antiferromagnetic"}, "notes_on_the_results": {"notes": ["The optical frequencies at Γ are without the shift of the longitudinal modes, which takes none above the highest.", "The zone's boundary is listed only where a wave doubles the cell. The softest mode there has 90% of its kinetic energy on In. In moves furthest.", "The spectrum has no gap wider than 6 cm⁻¹.", "The forces are those of its calculated antiferromagnetic order at 0 K.", "The remaining notes are on the crystal's structure and ground state.", "Where a spin is spread over several atoms, as here, the gap in r²SCAN was typically about half of HSE06's in our tests."]}, "run_times": {"this_property": ["r²SCAN single point, 170 runs (spin-polarised): from 15 s (48 atoms, 64 k-points) to 3.4 min (96 atoms, 32 k-points) on 16 vCPUs, summing to 3.6 h.", "PBEsol single point, 2 runs (48 atoms, spin-polarised): 13 s (36 k-points) and 30 s (108 k-points) on 16 vCPUs (Intel Xeon).", "PBEsol relaxation (48 atoms, 60 k-points, spin-polarised, 6 steps): 18 s on 16 vCPUs (AMD EPYC).", "PBEsol single point with band energies, 2 runs (48 atoms, 108 k-points, spin-polarised): 54 s (bands at 78 k-points) and 1.9 min (bands at 86 k-points) on 16 vCPUs.", "PBEsol DFPT permittivity and Born charges with their ground state (48 atoms, 108 k-points, further k-points of its own for the field's response, spin-polarised): 6.9 min on 16 vCPUs (Intel Xeon).", "phonopy, phonon spectrum and thermal properties from given force constants (24 atoms): 6 s on 4 vCPUs (AMD EPYC).", "phonopy, phonon density of states from given force constants (24 atoms): 3 s on 4 vCPUs (AMD EPYC).", "phonopy, phonon dispersion from given force constants (24 atoms): 1 s on 4 vCPUs (AMD EPYC).", "Together these used 61 vCPU-hours."]}}